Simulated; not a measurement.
{"fragment": "CH3N(CH2)CH2", "formula": "C3H7N", "face": "RuAl(100)", "about": "Part of a network of reactions for the thermal atomic layer deposition of RuAl on itself. The slab was cut from the crystal at rev-vdW-DF2's lattice (a = 2.993 Å), and is 8.8 Å thick, with its lowest 57% of atoms held and Al outermost. In rev-vdW-DF2 it had the lowest surface energy of 8 endings of 5 low-index faces that aren't polar, each in its smallest cell, at chemical potentials midway between those of the film's equilibria with its two neighbouring solids. In rev-vdW-DF2's tests of this slab with Cl, CO and an adatom, a finer k-mesh than the energies' moved an energy of adsorption by up to 0.02 eV (0.9%), a wider cell (where the site was the same) by 0.02 eV (0.9%), and more held layers by 0.02 eV (1.2%), where the percentages are of those energies' mean size.", "method": "Plane-wave PAW DFT. rev-vdW-DF2 made the structures and vibrations, from starts that learned potentials proposed, and r²SCAN+rVV10, optB88-vdW and RPBE are single points on those structures. optB88-vdW is close kin to rev-vdW-DF2, so their agreement shows little, and RPBE has no dispersion, so it binds large fragments too weakly. A star marks what is adsorbed. Each fragment is alone in its cell on a clean face, where a film that grows is crowded and rough. Energies are electronic, with no zero-point energy unless they say so. The slab is Al48Ru36, with its lowest 48 atoms held, in a cell of 1.07 nm² by 25 Å, with a dipole correction. Its k-mesh is 2×2 shifted for structures and 3×3 for energies, which are extrapolated from a Gaussian smearing of 0.2 eV. Each energy had a search for lower electronic states. rev-vdW-DF2's also tested for a magnet, and the other methods have spin only where it found one. Free molecules and solids were relaxed in rev-vdW-DF2 too, in cells and meshes of their own, and each method has one cutoff for them and the slab. Atoms count as bonded within 1.22 times the sum of their covalent radii plus 0.1 Å, and hollows of different stacking aren't told apart. Wavenumbers are with the slab held still, so by the reduced mass the stretch of a bond to one of its atoms is too low, by up to about half where that atom is much the lighter.", "search": "The learned potential PET-MAD relaxed 112 starts, which were made by docking it at random sites. It then tried 64 changes to the lowest. Another learned potential relaxed 144 more starts. DFT relaxed 2 of the proposed structures.", "known_errors": ["Against 9 binding energies of H, O and small molecules on Ru, Rh and Ir, derived from measurements, the mean absolute error was 0.33 eV (29% of the mean size) in rev-vdW-DF2, 0.49 (43%) in r²SCAN+rVV10, 0.33 (29%) in optB88-vdW and 0.29 (25%) in RPBE. In rev-vdW-DF2, all of them were too strong. RPBE's error is mostly that of NH₃ and two alkanes, which it binds too weakly or not at all. In rev-vdW-DF2, 7 differences between them of over 0.2 eV (0.61 on average) were 25% off, and 100% had the right sign. So rev-vdW-DF2 missed our pass mark (0.2 eV and 25%, with differences under 50% off and 85% right in sign). Trends between faces are barely tested. No measured case had a halogen, a precursor or a large ligand, or was on Mo or a compound.", "A random 75 early fragments were searched again, about three times as hard and from another seed. In rev-vdW-DF2 that found a state over 0.1 eV lower (3% of a mean formation energy) in 6 of them, by at most 0.8 eV. The larger ones among them had had about 50 to 65 starts on PET-MAD, where later ones have 112."], "first_starts_that_became_something_else_on_PET-MAD": {"cyclo[CH2CH2N(CH3)]*": 1}, "formation_energy_eV": {"reaction": "3 CH4(g) + NH3(g) → CH3N(CH2)CH2* + 4 H2(g)", "rev-vdW-DF2": 2.1, "r²SCAN+rVV10": 2.63, "optB88-vdW": 1.94, "RPBE": 3.42, "range": "1.48 eV, 59% of their mean size (0.69 eV without RPBE)", "signs": "agree"}, "in_rev-vdW-DF2": {"bonded": "C to 1 Al (×2); N to 1 Al", "bonds_to_the_slab_Å": {"C1–Al(s)": [2.07], "N4–Al(s)": [2.05], "C5–Al(s)": [2.07]}, "own_bonds_Å": {"C1–N4": 1.53, "N4–C5": 1.53, "N4–C8": 1.48}, "bader_charge_e": -1.6, "bader_charges_e": {"C1": -0.36, "N4": -1.11, "C5": -0.35, "C8": 0.3}, "work_function_eV": {"clean": 3.36, "with_it": 3.32}, "largest_move_of_a_slab_atom_Å": 0.26, "poses_and_their_eV_above_it_on_the_structures_mesh": [["C to 1 Al (×2); N to 1 Al", 0.0], ["C to 1 Al (×2); N to 1 Al", 0.7]], "structure_Å": "C1 0.00 0.00 2.11; H2 0.04 0.87 2.79; H3 -0.62 -0.77 2.61; N4 1.41 -0.58 2.02; C5 2.49 0.50 2.11; H6 3.35 0.03 2.61; H7 2.12 1.29 2.79; C8 1.61 -1.58 3.09; H9 2.62 -2.03 3.00; H10 0.86 -2.38 3.00; H11 1.52 -1.11 4.08; Al(s) -0.81 0.31 0.23; Al(s) 1.56 -1.31 0.11; Al(s) 3.11 1.10 0.23"}, "run_times": ["a search for a fragment's poses with the learned potential PET-MAD (95 atoms): 484 s on 16 vCPUs (AMD EPYC).", "relaxations with a learned potential, and not DFT (95 atoms): 20 s on one shared H100.", "rev-vdW-DF2 relaxation of a slab, 3 runs (84 to 95 atoms): 28 to 93 s each on 16 vCPUs (AMD EPYC).", "rev-vdW-DF2 single point on a slab, with a search for lower electronic states, 3 runs (84 to 95 atoms): 19 to 379 s each on 16 vCPUs (AMD EPYC).", "r²SCAN+rVV10 single point on a slab, with a search for lower electronic states, 2 runs (84 to 95 atoms): 89 to 203 s each on 16 vCPUs (AMD EPYC).", "optB88-vdW single point on a slab, with a search for lower electronic states, 2 runs (84 to 95 atoms): 42 to 50 s each on 16 vCPUs (AMD EPYC).", "RPBE single point on a slab, with a search for lower electronic states, 2 runs (84 to 95 atoms): 21 to 48 s each on 16 vCPUs (AMD EPYC).", "rev-vdW-DF2 force constants of an adsorbate by finite differences in the DFT code, 2 runs (95 atoms): 511 to 902 s each on 16 vCPUs (AMD EPYC)."]}